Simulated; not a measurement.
{"material": "Bi₂Se₃ on SnS", "family": "stacked monolayers of unlike semiconductors", "design": {"first": "SnS", "second": "Bi2Se3"}, "what": "The band offsets of one monolayer on another. The barrier for an electron is the second sheet's conduction edge less the first's, and for a hole the first's valence edge less the second's. Where a sheet's two faces are of different elements, the one named last faces the other sheet. A polar sheet's free structure may be given either way up. No sheet's stability was tested. Structures are Cartesian, in Å.", "method": "The programs are VASP 6.6.1 (our patched build r9) and our DFT code, both without spin polarisation. Each free sheet is relaxed in r²SCAN+rVV10 in VASP, within its structure type, after a rough relaxation in PBEsol. Its band edges against the vacuum are from HSE06 in VASP, plus a shift by spin–orbit coupling. Its r²SCAN edges, which are given for comparison, are also VASP's, without the coupling. For SnS, the spin–orbit shift is from r²SCAN in VASP. For Bi₂Se₃, the spin–orbit shift is the difference between HSE06's bands with and without the coupling, in our DFT code. That sheet's bands are then interpolated onto a finer k-mesh, with the help of r²SCAN's bands with the coupling, also from our DFT code. A slightly strained common cell gives the spacing, the binding and the dipole that joining makes, which is added to the offsets. The stack is relaxed in r²SCAN+rVV10 in VASP, with no dipole correction, and then in our DFT code, with a dipole correction, to forces of 0.03 eV/Å. Its binding and dipole are from single points in r²SCAN+rVV10 in our DFT code, with a dipole correction and without spin–orbit coupling. The common cell stands for a twisted or incommensurate stack, on which the spacing and binding depend. The sheets' mixing of states and screening of each other are left out, as are excitons, and an alloy is one ordered cell. The check against measurements used only VASP, with spin–orbit shifts from r²SCAN, so the steps in our DFT code are untested against measurement.", "check_against_measurements": {"summary": "No barrier for electrons was scored against a measurement in this family. Five between dichalcogenides of Mo, W or Pt were missed by 0.07 eV on average (Baranowski 2017, Li 2021, Catanzaro 2023, Zhao 2024, Zhang 2025). The one that was found for another sheet, from MoS₂ into BN, is converted from two measurements for holes that disagree (Xing 2020, Huberich 2026), and the calculation is 1.3 eV under their mean. The barrier for holes failed its check, mostly through doubtful measurements that it missed by up to 2.8 eV, as from WSe₂ into SnS₂ (Zribi 2019). It was 0.4 to 0.5 eV too small into BN from three dichalcogenides (Ulstrup 2019, Sushko 2020, Magorrian 2022), and 0.4 too large from MoSe₂ into PbI₂ (Xiao 2020). From WS₂ into GaS it is 0.97 eV, against 0.58 for stoichiometric GaS and 0.92 for a sulphur-poor film (Lu 2021). The least change below is a guess from those misses. No binding energy was checked.", "properties": {"barrier for electrons": {"bar": "unchecked", "least_change_taken_as_resolved": "0.6 eV"}}, "failed": {"barrier for holes": "an error in a change of 1.12 eV, against a bar of 0.35 and 1.07 for predicting no change, mostly through three doubtful measurements among nine"}}, "caution": "Some of these results are doubtful; see the notes after them.", "first": {"name": "SnS", "formula": "SnS", "structure_type": "puckered, like black phosphorus", "edges_against_the_facing_vacuum_eV": {"r2SCAN": {"valence": -4.925, "conduction": -3.03}, "HSE06": {"valence": -5.128, "conduction": -2.912}, "HSE06_with_spin_orbit_shift": {"valence": -5.123, "conduction": -2.997}}, "edges_in_this_cell's_zone": ["0.56 Å⁻¹ from Γ", "0.66 Å⁻¹ from Γ"], "gap_eV": 2.126, "least_direct_gap_eV": 2.324, "vacuum_rise_from_far_to_facing_side_eV": -0.0, "before_relaxing": {"symbols": ["Sn", "S", "Sn", "S"], "cell": [[4.026, 0.0, 0.0], [0.0, 4.4408, 0.0], [0.0, 0.0, 16.5864]], "positions": [[0.0, 0.177632, 9.5864], [2.013, 2.042768, 9.5864], [2.013, 2.398032, 7.0], [0.0, -0.177632, 7.0]]}, "relaxed": {"symbols": ["Sn", "S", "Sn", "S"], "cell": [[3.966142, 0.0, 0.0], [0.0, 4.347258, 0.0], [0.0, 0.0, 16.953471]], "positions": [[0.0, 0.215361, 9.953471], [1.983071, 1.958268, 9.53263], [1.983071, 2.38899, 7.0], [0.0, 4.131897, 7.420841]]}}, "second": {"name": "Bi2Se3", "formula": "Bi2Se3", "structure_type": "five planes, like Bi₂Te₃", "edges_against_the_facing_vacuum_eV": {"r2SCAN": {"valence": -6.202, "conduction": -4.97}, "HSE06": {"valence": -6.421, "conduction": -4.964}, "HSE06_with_spin_orbit_shift": {"valence": -6.317, "conduction": -5.525}}, "edges_in_this_cell's_zone": ["0.41 Å⁻¹ from Γ", "Γ"], "gap_eV": 0.792, "least_direct_gap_eV": 1.094, "vacuum_rise_from_far_to_facing_side_eV": -0.0, "before_relaxing": {"symbols": ["Se", "Bi", "Se", "Bi", "Se"], "cell": [[4.23, 0.0, 0.0], [-2.115, 3.663287, 0.0], [0.0, 0.0, 19.64]], "positions": [[0.0, 0.0, 7.0], [0.0, 2.442192, 8.41], [2.115, 1.221096, 9.82], [0.0, 0.0, 11.23], [0.0, 2.442192, 12.64]]}, "relaxed": {"symbols": ["Se", "Bi", "Se", "Bi", "Se"], "cell": [[4.131116, 0.0, 0.0], [-2.065558, 3.577652, 0.0], [0.0, 0.0, 21.00581]], "positions": [[0.0, 0.0, 7.0], [0.0, 2.385101, 8.558279], [2.065558, 1.192551, 10.502905], [-0.0, 0.0, 12.447531], [0.0, 2.385101, 14.00581]]}}, "alignment": "type III, with the conduction edge of Bi₂Se₃ 0.16 eV below the valence edge of SnS", "barriers_from_first_into_second_eV": {"electron": -2.289, "hole": 0.955}, "stack": {"principal_strains": [[0.0207, -0.0195], [0.0207, -0.0195]], "spacing_A": 3.145, "rigid_binding_meV_per_A2": 17.96, "rise_of_second_sheet_by_the_dipole_eV": 0.238, "before_relaxing": {"symbols": ["Sn", "S", "Sn", "S", "Sn", "S", "Sn", "S", "Sn", "S", "Sn", "S", "Sn", "S", "Sn", "S", "Sn", "S", "Sn", "S", "Sn", "S", "Sn", "S", "Sn", "S", "Sn", "S", "Sn", "S", "Sn", "S", "Sn", "S", "Sn", "S", "Sn", "S", "Sn", "S", "Sn", "S", "Sn", "S", "Sn", "S", "Sn", "S", "Se", "Bi", "Se", "Bi", "Se", "Se", "Bi", "Se", "Bi", "Se", "Se", "Bi", "Se", "Bi", "Se", "Se", "Bi", "Se", "Bi", "Se", "Se", "Bi", "Se", "Bi", "Se", "Se", "Bi", "Se", "Bi", "Se", "Se", "Bi", "Se", "Bi", "Se", "Se", "Bi", "Se", "Bi", "Se", "Se", "Bi", "Se", "Bi", "Se", "Se", "Bi", "Se", "Bi", "Se", "Se", "Bi", "Se", "Bi", "Se", "Se", "Bi", "Se", "Bi", "Se", "Se", "Bi", "Se", "Bi", "Se", "Se", "Bi", "Se", "Bi", "Se"], "cell": [[14.815984, 0.0, 0.0], [-3.954387, 13.97652, 0.0], [0.0, 0.0, 27.775281]], "positions": [[-0.691472, 11.820198, 9.953471], [1.961386, 12.056358, 9.53263], [2.230425, 12.402553, 7.0], [5.709275, 0.991613, 7.420841], [-0.278476, 5.996648, 9.953471], [2.374382, 6.232808, 9.53263], [2.643421, 6.579003, 7.0], [2.167884, 9.144583, 7.420841], [2.436923, 9.490778, 9.953471], [5.089781, 9.726938, 9.53263], [5.35882, 10.073133, 7.0], [4.883283, 12.638713, 7.420841], [5.152322, 12.984908, 9.953471], [7.80518, 13.221068, 9.53263], [8.074219, 13.567263, 7.0], [11.553069, 2.156323, 7.420841], [0.13452, 0.173097, 9.953471], [2.787378, 0.409258, 9.53263], [3.056417, 0.755452, 7.0], [2.58088, 3.321033, 7.420841], [2.849919, 3.667228, 9.953471], [5.502777, 3.903388, 9.53263], [5.771816, 4.249583, 7.0], [5.296279, 6.815163, 7.420841], [5.565318, 7.161358, 9.953471], [8.218176, 7.397518, 9.53263], [8.487215, 7.743713, 7.0], [8.011678, 10.309293, 7.420841], [8.280717, 10.655488, 9.953471], [10.933575, 10.891648, 9.53263], [11.202614, 11.237843, 7.0], [10.727077, 13.803423, 7.420841], [5.978314, 1.337808, 9.953471], [8.631172, 1.573968, 9.53263], [8.900211, 1.920163, 7.0], [8.424674, 4.485743, 7.420841], [8.693713, 4.831938, 9.953471], [11.346571, 5.068098, 9.53263], [11.61561, 5.414293, 7.0], [11.140073, 7.979873, 7.420841], [11.409112, 8.326068, 9.953471], [-0.754013, 8.562228, 9.53263], [-0.484974, 8.908423, 7.0], [-0.960511, 11.474003, 7.420841], [11.822108, 2.502518, 9.953471], [-0.341017, 2.738678, 9.53263], [-0.071978, 3.084873, 7.0], [-0.547515, 5.650453, 7.420841], [12.162046, 3.164969, 20.775281], [10.516237, 1.501097, 19.217002], [9.857172, 3.830517, 17.272376], [12.162046, 3.164969, 15.32775], [10.516237, 1.501097, 13.769471], [10.184852, 10.153229, 20.775281], [8.539044, 8.489358, 19.217002], [7.879979, 10.818777, 17.272376], [10.184852, 10.153229, 15.32775], [8.539044, 8.489358, 13.769471], [9.198108, 6.159937, 20.775281], [7.5523, 4.496066, 19.217002], [6.893235, 6.825486, 17.272376], [9.198108, 6.159937, 15.32775], [7.5523, 4.496066, 13.769471], [8.211364, 2.166646, 20.775281], [6.565555, 0.502775, 19.217002], [5.90649, 2.832194, 17.272376], [8.211364, 2.166646, 15.32775], [6.565555, 0.502775, 13.769471], [7.220915, 13.148198, 20.775281], [5.575106, 11.484326, 19.217002], [4.916041, 13.813746, 17.272376], [7.220915, 13.148198, 15.32775], [5.575106, 11.484326, 13.769471], [6.23417, 9.154906, 20.775281], [4.588362, 7.491035, 19.217002], [3.929297, 9.820454, 17.272376], [6.23417, 9.154906, 15.32775], [4.588362, 7.491035, 13.769471], [5.247426, 5.161614, 20.775281], [3.601618, 3.497743, 19.217002], [2.942553, 5.827163, 17.272376], [5.247426, 5.161614, 15.32775], [3.601618, 3.497743, 13.769471], [4.260682, 1.168323, 20.775281], [-1.339514, 13.480972, 19.217002], [1.955809, 1.833871, 17.272376], [4.260682, 1.168323, 15.32775], [-1.339514, 13.480972, 13.769471], [3.270233, 12.149875, 20.775281], [1.624424, 10.486003, 19.217002], [0.965359, 12.815423, 17.272376], [3.270233, 12.149875, 15.32775], [1.624424, 10.486003, 13.769471], [2.283488, 8.156583, 20.775281], [0.63768, 6.492712, 19.217002], [-0.021385, 8.822131, 17.272376], [2.283488, 8.156583, 15.32775], [0.63768, 6.492712, 13.769471], [1.296744, 4.163292, 20.775281], [-0.349064, 2.49942, 19.217002], [-1.008129, 4.82884, 17.272376], [1.296744, 4.163292, 15.32775], [-0.349064, 2.49942, 13.769471], [0.31, 0.17, 20.775281], [9.525788, 12.482649, 19.217002], [12.82111, 0.835548, 17.272376], [0.31, 0.17, 15.32775], [9.525788, 12.482649, 13.769471], [-0.680449, 11.151552, 20.775281], [-2.326258, 9.487681, 19.217002], [-2.985323, 11.8171, 17.272376], [-0.680449, 11.151552, 15.32775], [-2.326258, 9.487681, 13.769471], [-1.667193, 7.15826, 20.775281], [11.502982, 5.494389, 19.217002], [10.843917, 7.823809, 17.272376], [-1.667193, 7.15826, 15.32775], [11.502982, 5.494389, 13.769471]]}, "relaxed": {"symbols": ["Sn", "S", "Sn", "S", "Sn", "S", "Sn", "S", "Sn", "S", "Sn", "S", "Sn", "S", "Sn", "S", "Sn", "S", "Sn", "S", "Sn", "S", "Sn", "S", "Sn", "S", "Sn", "S", "Sn", "S", "Sn", "S", "Sn", "S", "Sn", "S", "Sn", "S", "Sn", "S", "Sn", "S", "Sn", "S", "Sn", "S", "Sn", "S", "Se", "Bi", "Se", "Bi", "Se", "Se", "Bi", "Se", "Bi", "Se", "Se", "Bi", "Se", "Bi", "Se", "Se", "Bi", "Se", "Bi", "Se", "Se", "Bi", "Se", "Bi", "Se", "Se", "Bi", "Se", "Bi", "Se", "Se", "Bi", "Se", "Bi", "Se", "Se", "Bi", "Se", "Bi", "Se", "Se", "Bi", "Se", "Bi", "Se", "Se", "Bi", "Se", "Bi", "Se", "Se", "Bi", "Se", "Bi", "Se", "Se", "Bi", "Se", "Bi", "Se", "Se", "Bi", "Se", "Bi", "Se", "Se", "Bi", "Se", "Bi", "Se"], "cell": [[14.815984, 0.0, 0.0], [-3.954387, 13.97652, 0.0], [0.0, 0.0, 27.22405]], "positions": [[-0.524072, 11.810615, 10.094541], [2.094977, 12.049042, 9.704111], [2.379973, 12.369494, 7.149758], [5.806126, 0.977463, 7.422822], [-0.143179, 5.940648, 9.955521], [2.491577, 6.22812, 9.633749], [2.82051, 6.601541, 7.100043], [2.303171, 9.154352, 7.524749], [2.627682, 9.459376, 10.0716], [5.247027, 9.732699, 9.704365], [5.535119, 10.095685, 7.162934], [4.990359, 12.658458, 7.546884], [5.282919, 13.067751, 10.076778], [7.908196, 13.273872, 9.696523], [8.210302, 13.556751, 7.140554], [11.658529, 2.164961, 7.488416], [0.310206, 0.198479, 10.060277], [2.914995, 0.402634, 9.613895], [3.193779, 0.703813, 7.055598], [2.69807, 3.297276, 7.340309], [2.962534, 3.637437, 9.894212], [5.596913, 3.94415, 9.599788], [5.94649, 4.28829, 7.066601], [5.441558, 6.852204, 7.4722], [5.794858, 7.14524, 10.015613], [8.401696, 7.429917, 9.611226], [8.685665, 7.804353, 7.08037], [8.145721, 10.351408, 7.567952], [8.432547, 10.700169, 10.122439], [11.05489, 10.897697, 9.72016], [11.345929, 11.216834, 7.167511], [10.821742, 13.787052, 7.538267], [6.084932, 1.376205, 9.954142], [8.715852, 1.644791, 9.635852], [9.053536, 1.940094, 7.09083], [8.556788, 4.520942, 7.454635], [8.936457, 4.854746, 9.984258], [11.528739, 5.106145, 9.526698], [11.809089, 5.457337, 6.992413], [11.29575, 8.011297, 7.485675], [11.559528, 8.300947, 10.062929], [-0.628736, 8.540642, 9.692912], [-0.322558, 8.90224, 7.150266], [-0.848167, 11.458268, 7.557556], [12.033991, 2.545153, 10.006408], [-0.190699, 2.752114, 9.529745], [0.086178, 3.070761, 6.981542], [-0.397945, 5.650388, 7.379781], [12.108209, 3.23277, 20.154759], [10.438555, 1.533907, 18.617455], [9.761932, 3.812993, 16.660052], [12.033049, 3.123993, 14.709344], [10.361635, 1.410435, 13.15247], [10.108756, 10.226689, 20.169108], [8.459414, 8.525507, 18.618411], [7.786891, 10.805316, 16.667858], [10.050895, 10.114298, 14.708769], [8.386317, 8.40623, 13.153889], [9.152239, 6.215308, 20.167736], [7.477421, 4.52722, 18.624848], [6.80762, 6.799086, 16.703792], [9.070258, 6.106967, 14.718584], [7.386995, 4.412169, 13.173962], [8.163235, 2.211387, 20.183978], [6.497002, 0.530275, 18.643438], [5.811715, 2.820127, 16.689209], [8.097795, 2.095263, 14.743005], [6.451875, 0.383869, 13.192782], [7.162128, 13.213491, 20.177915], [5.502153, 11.513065, 18.638794], [4.827754, 13.797367, 16.682503], [7.094789, 13.087415, 14.718816], [5.43522, 11.368286, 13.179227], [6.185095, 9.201904, 20.184499], [4.512932, 7.518537, 18.63146], [3.84585, 9.797887, 16.721875], [6.108798, 9.092632, 14.746834], [4.420438, 7.425356, 13.192713], [5.191993, 5.194737, 20.185627], [3.530154, 3.529239, 18.630534], [2.829957, 5.823646, 16.695831], [5.136328, 5.103669, 14.768197], [3.503041, 3.422456, 13.18889], [4.195509, 1.215747, 20.177229], [-1.420316, 13.511848, 18.616602], [1.85755, 1.833493, 16.644165], [4.14886, 1.120159, 14.762922], [-1.471561, 13.426805, 13.181934], [3.213536, 12.195797, 20.188065], [1.545512, 10.512158, 18.630108], [0.875012, 12.806239, 16.690737], [3.154016, 12.089304, 14.771418], [1.472659, 10.428787, 13.201152], [2.210932, 8.200104, 20.181226], [0.558918, 6.527915, 18.615824], [-0.14705, 8.829716, 16.690779], [2.163646, 8.122589, 14.773588], [0.530573, 6.459747, 13.173285], [1.221733, 4.216231, 20.164834], [-0.430947, 2.537719, 18.601084], [-1.108591, 4.828074, 16.627288], [1.177746, 4.131275, 14.733399], [-0.481114, 2.449647, 13.149728], [0.241056, 0.242416, 20.156905], [9.442871, 12.51688, 18.61188], [12.70998, 0.837464, 16.645046], [0.179411, 0.141834, 14.725003], [9.383899, 12.415304, 13.144648], [-0.75858, 11.214341, 20.169963], [-2.41077, 9.524123, 18.609901], [-3.109555, 11.829061, 16.66592], [-0.809063, 11.128641, 14.755649], [-2.450942, 9.452758, 13.156139], [-1.749599, 7.222522, 20.16154], [11.420691, 5.535289, 18.600895], [10.745255, 7.818547, 16.643993], [-1.797376, 7.132953, 14.71206], [11.355863, 5.439939, 13.137126]]}}, "notes_on_the_results": {"warnings": ["Whatever its alignment is said to be, the junction has next to no gap, by HSE06's or r²SCAN's edges or at the k-points of the strained stack. Electrons can then cross between the sheets, which the stack's coarse k-mesh counts badly, so the dipole, the barriers and the type of alignment are unreliable.", "Bi₂Se₃ isn't polar when free, but distorts in the stack. By our DFT code's single point on that sheet alone, the vacuum level then falls by 0.05 eV across it (6% of the smaller gap), from the first sheet's side to the second's. The dipole and the barriers leave that step out."]}, "run_times": ["HSE06 bands of a free sheet in our DFT code, on 12×12 k-points (5 atoms): 28 s on 16 vCPUs (Intel Xeon).", "HSE06 bands of a free sheet with spin–orbit coupling in our DFT code, on 12×12 k-points (5 atoms): 960 s on 16 vCPUs (Intel Xeon).", "r²SCAN bands of a free sheet with spin–orbit coupling in our DFT code, on 24×24 k-points (5 atoms): 79 s on 16 vCPUs (Intel Xeon).", "relaxation in r²SCAN+rVV10, in our DFT code (118 atoms): 192 s on 16 vCPUs (AMD EPYC).", "single point in r²SCAN+rVV10, in our DFT code, 3 runs (48 to 118 atoms): 38 to 234 s each on 16 vCPUs (AMD EPYC, Intel Xeon)."]}